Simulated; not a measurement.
{"formula": "BaLa2Ta2N6", "space_group": "I4/mmm", "property": "lattice thermal conductivity", "of": {"temperature_K": 300}, "method": {"name": "the phonons' Boltzmann equation with three-phonon, four-phonon and isotope scattering but none by electrons, and wave-like tunnelling between branches, on forces from r²SCAN", "program": "The DFT code, phono3py 4.13 and FourPhonon 1.3, with our own scripts for the force constants", "known_error": "In our test of r²SCAN near 300 K on 44 crystals that are bonded in three dimensions, it lay typically 13% above single crystals' measured values and 50% above polycrystals', and one in ten was off by a factor of 2. None of those was a metal or a magnet, or held hydrogen."}, "notes": ["The crystal is taken as perfectly ordered, and any mixing of its elements on one kind of site, as in a solid solution, would usually lower the conductivity, and greatly if their masses differ widely.", "The conductivity is a mean over directions, for the perfect lattice as it is at 0 K, whether or not that survives to this temperature.", "The force constants were fitted to the forces in 80 randomly displaced supercells, without the long-range forces of Born charges, which need a gap.", "In r²SCAN the crystal has no gap, or one of under 0.1 eV. Heat that electrons carry, which is most of a good metal's, is left out, and so is their scattering of phonons. In our test, InAs, InSb and black phosphorus, whose calculated gaps are under 0.1 eV, came within 13% of their measured conductivities. Cu, TiC and θ-TaN came within 15% of the lattice's part in published calculations that have that scattering, but W was 4 times as high. Al was about 2 to 3.5 times as high as published even without it. TiN, HfN, TaC and NbC, which were checked for their high values, were 4 to 9 times as high as published lattice parts.", "The strongest bonds set the cubic forces' share, which says little of a loosely held atom.", "The carriers' medians are weighted by the heat that each mode carries, and that of the free path needn't be the product of the other two. These medians follow whichever modes still carry the heat, so more scattering can raise them.", "The carriers' speed along a direction is only its part that way, and the figures that name no direction are of the mean.", "Branches are counted from the lowest at each wavevector.", "The phonons' mesh has 726 wavevectors, and a listed mode's share of the heat is that of all its equivalent wavevectors together. The modes nearest Γ also stand for the longer waves that the mesh misses, so their shares, and those of the lowest frequencies, depend on the mesh.", "Tunnelling between branches is in the conductivity, and is left out of the shares of the heat and of the medians.", "The heat capacity and the diffusivity too are the vibrations' alone.", "The supercells' electrons are smeared by 0.2 eV, which weakens any anomaly that comes from the Fermi surface.", "Wavevectors q are in the reciprocal axes of the conventional cell.", "The values leave out spin–orbit coupling."], "caution": "The crystal's structure or ground state is in some doubt; see the notes after the results.", "values": {"conductivity_W_per_m_K": 5.4, "conductivity_by_axis_W_per_m_K": {"a": 6.8, "b": 6.8, "c": 2.4}, "isotopically_pure_conductivity_W_per_m_K": 5.4, "conductivity_in_100_nm_grains_W_per_m_K": 4.3, "conductivity_by_axis_within_one_100_nm_grain_W_per_m_K": {"a": 5.5, "b": 5.5, "c": 1.7}, "frequency_below_which_heat_is_carried_in_100_nm_grains_cm-1": {"50%": 101, "90%": 450}, "percent_of_heat_by_the_lowest_three_branches_in_100_nm_grains": 36, "lattice_thermal_diffusivity_mm2_per_s": 2.6, "isochoric_heat_capacity_MJ_per_m3_K": 2.09, "heat_carriers": {"median_free_path_nm": 14, "median_speed_km_per_s": 2.8, "median_lifetime_ps": 6.9, "percent_of_heat_capacity_that_carries_half_the_heat": 3.5}, "heat_carriers_along_the_best_direction": {"median_speed_km_per_s": 2.6, "median_lifetime_ps": 6.0, "percent_of_heat_capacity_that_carries_half_the_heat": 2.1}, "heat_carriers_along_the_worst_direction": {"median_speed_km_per_s": 1.7, "median_lifetime_ps": 14, "percent_of_heat_capacity_that_carries_half_the_heat": 0.41}, "frequency_below_which_heat_is_carried_cm-1": {"50%": 78, "90%": 405}, "percent_of_heat_by_frequency_cm-1": {"0 to 50": 27, "50 to 100": 32, "100 to 150": 7, "150 to 200": 2, "200 to 250": 2, "250 to 300": 5, "300 to 350": 7, "350 to 400": 7, "400 to 450": 2, "450 to 500": 4, "over 500": 4}, "percent_of_heat_by_branch": {"1": 14, "2": 17, "3": 15, "4": 6, "5": 6, "6": 2, "7 to 33": 40}, "modes_that_carry_the_most_heat": [{"branch": 3, "at": "q = (1/11, 0, 1/3)", "equivalent_wavevectors": 8, "frequency_cm-1": 46, "speed_km_per_s": 4.7, "lifetime_ps": 16, "percent_of_heat": 3.1}, {"branch": 3, "at": "q = (1/11, 0, 0)", "equivalent_wavevectors": 4, "frequency_cm-1": 39, "speed_km_per_s": 5.0, "lifetime_ps": 21, "percent_of_heat": 2.8}, {"branch": 2, "at": "q = (1/11, 0, 0)", "equivalent_wavevectors": 4, "frequency_cm-1": 27, "speed_km_per_s": 3.4, "lifetime_ps": 41, "percent_of_heat": 2.6}, {"branch": 2, "at": "q = (1/11, 0, 1/3)", "equivalent_wavevectors": 8, "frequency_cm-1": 30, "speed_km_per_s": 3.2, "lifetime_ps": 28, "percent_of_heat": 2.4}, {"branch": 3, "at": "q = (1/11, 1/11, 1/3)", "equivalent_wavevectors": 8, "frequency_cm-1": 63, "speed_km_per_s": 4.6, "lifetime_ps": 12, "percent_of_heat": 1.9}, {"branch": 3, "at": "q = (1/11, 1/11, 0)", "equivalent_wavevectors": 4, "frequency_cm-1": 59, "speed_km_per_s": 5.0, "lifetime_ps": 16, "percent_of_heat": 1.7}, {"branch": 1, "at": "q = (1/11, 0, 0)", "equivalent_wavevectors": 4, "frequency_cm-1": 20, "speed_km_per_s": 2.8, "lifetime_ps": 39, "percent_of_heat": 1.7}, {"branch": 1, "at": "q = (1/11, 0, 1/3)", "equivalent_wavevectors": 8, "frequency_cm-1": 26, "speed_km_per_s": 2.7, "lifetime_ps": 26, "percent_of_heat": 1.6}], "heat_capacity_weighted_anharmonic_linewidth_percent_of_frequency": 3.0, "that_linewidth_without_four_phonon_scattering_percent": 1.8, "cubic_forces_at_classical_thermal_displacements_percent_of_harmonic": 14, "four_phonon_percent_of_heat_carrying_phonons_scattering": 14, "tunnelling_percent_of_conductivity": 6}, "structure": {"cell": {"a": 4.103, "c": 21.107}, "sites": [["Ba", "2a", 0, 0, 0], ["La", "4e", 0, 0, 0.1812], ["Ta", "4e", 0, 0, 0.3895], ["N", "4e", 0, 0, 0.2997], ["N", "8g", 0, 0.5, 0.0963]], "relaxed_in": "r²SCAN", "starting_structure": "a calculated one, made by putting other elements into a structure from the Materials Project or the Crystallography Open Database and relaxing it with the learned potential PET-OMat"}, "ground_state": {"method": "r²SCAN", "program": "dft", "energy_above_hull_meV_per_atom": 25, "magnetic_order": "none"}, "notes_on_the_results": {"notes": ["The conductivity would be 20% higher without four-phonon scattering, and 2% lower in the relaxation-time approximation.", "Our own correction for the longest sound waves, which phono3py's mesh samples poorly, gives 9% of the conductivity.", "The grains' walls are taken to scatter every phonon. The conductivity in grains includes 0.31 W/(m K) of tunnelling, which was calculated again with the walls' scattering added to the modes' widths. The values by axis within one grain include tunnelling.", "Tunnelling isn't calculated again for the mean values without four-phonon scattering and with one isotope of each element, but is held at 0.31 W/(m K).", "By the fitted force constants, the lowest optical mode at Γ is 65 cm⁻¹, moving the atoms mostly perpendicular to c, with 51% of its kinetic energy on Ta and 45% on La; and the lowest mode of the waves that double the cell, at the zone-boundary point q = (0, 0, 1), is 38 cm⁻¹, moving the atoms mostly perpendicular to c, with 49% of its kinetic energy on Ta and 44% on La. Under 40 cm⁻¹ the fit can be off by tens of cm⁻¹, and can hide a weak instability. A mode can be low because its atoms are heavy, so these shares needn't show which atom is held most loosely. But a separate calculation by frozen waves gave 28 cm⁻¹ for the lowest mode of the waves that double the cell. So at least one of the two calculations is off there, and the conductivity may be too.", "A separate calculation of its harmonic spectrum, by frozen waves, found no imaginary mode at its own wavevectors.", "The remaining notes are on the crystal's structure and ground state.", "The ground state's bands, in r²SCAN, touch or overlap only slightly, and that functional can close a real gap."]}, "run_times": {"this_property": ["Drawing of randomly displaced supercells: 1 s on 4 vCPUs (AMD EPYC).", "r²SCAN single point, 84 runs: from 17 s (33 atoms, 36 k-points) to 66 s (55 atoms, 4×4×4 k-mesh) on 16 vCPUs (AMD EPYC), summing to 37 min.", "phono3py and FourPhonon, phonon Boltzmann transport with three-phonon scattering and randomly sampled four-phonon processes, after a fit of force constants to given forces (11 atoms, 726 three-phonon q-points): 3.4 min on 16 vCPUs (AMD EPYC).", "Together these used 11 vCPU-hours."]}}